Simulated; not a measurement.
{"series": "Core levels after adsorption of the hydrides of Ge, As, Se and Br on bare NiAl(110)", "what_changes": "the element", "about": "These values are gathered from the members' own records, and the series may have further members that aren't given here. A pair of members is compared in the methods that have both. The methods disagree on it if two put it in opposite orders, each by more than any stated margin, and it's otherwise too close to tell if one is within that margin. Signs are counted likewise. A percentage is null where the mean size is within the margin. Agreement between methods doesn't show that they're right.", "quantities": [{"quantity": "shift of the named atom's line from the free molecule's, in eV", "methods_and_checks": ["Plane-wave PAW DFT in VASP 6.6.1, as the difference of total energies with and without a core hole, corrected on a surface for the hole's periodic images. Each functional takes the same structure, which r²SCAN+rVV10 in our DFT code relaxed, mostly from a learned potential's proposal. Each element's binding energies are tied to one measured line, so the functionals' agreement on their size shows little, and it's their changes between members that test them. The runs have a frozen core, and on our test molecules r²SCAN's 2p shifts of Al, Si, P and S were on average 6 to 7% larger than all-electron PySCF's, by up to 0.6 eV, and some metals' were off by as large a share or more. A small shift whose initial- and final-state parts nearly cancel can be off by a larger one. A member with unlike atoms of an element gives the sort that its note names. Unless the quantity names an element, that atom can be of another element from one member to the next, as the one that binds comes first. Outside metals each face has its own zero, its vacuum level, so a change of binding energy between faces includes that of their potentials, and spectra wouldn't show it as it stands. Members can differ in their site and coverage, and their own records have the known errors."], "members": [{"member": "AsH3", "note": "3d5/2 of As in AsH3, bonded to 3 H, and to Ni of the surface; counted from free AsH3's As bonded to 3 H; its sort is unchecked against measurements", "r²SCAN": -1.47, "RPBE": -1.7, "PBEsol": -1.54}, {"member": "H2Se", "note": "3d5/2 of Se in H2Se, bonded to 2 H, and to Ni of the surface; counted from free H2Se's Se bonded to 2 H; its sort is unchecked against measurements", "r²SCAN": -1.4, "RPBE": -1.65, "PBEsol": -1.48}], "agreement": {"margin": 0.1, "all methods": {"on_each_member's_sign": {"agree": 2, "disagree": 0}, "on_each_pair's_order": {"agree": 0, "disagree": 0, "too_close_to_tell": 1}}, "RPBE against r²SCAN": {"on_each_member's_sign": {"agree": 2, "disagree": 0}, "on_each_pair's_order": {"agree": 0, "disagree": 0, "too_close_to_tell": 1}, "mean_difference": -0.24, "mean_absolute_difference_as_percent_of_the_mean_size": 16.7, "mean_absolute_difference_in_changes_between_members_as_percent_of_their_mean_size": null}, "PBEsol against r²SCAN": {"on_each_member's_sign": {"agree": 2, "disagree": 0}, "on_each_pair's_order": {"agree": 0, "disagree": 0, "too_close_to_tell": 1}, "mean_difference": -0.075, "mean_absolute_difference_as_percent_of_the_mean_size": 5.2, "mean_absolute_difference_in_changes_between_members_as_percent_of_their_mean_size": null}}}, {"quantity": "shift from the substrate's own line, of a surface atom that the species has changed, in eV", "methods_and_checks": ["Plane-wave PAW DFT in VASP 6.6.1, as the difference of total energies with and without a core hole, corrected on a surface for the hole's periodic images. Each functional takes the same structure, which r²SCAN+rVV10 in our DFT code relaxed, mostly from a learned potential's proposal. Each element's binding energies are tied to one measured line, so the functionals' agreement on their size shows little, and it's their changes between members that test them. The runs have a frozen core, and on our test molecules r²SCAN's 2p shifts of Al, Si, P and S were on average 6 to 7% larger than all-electron PySCF's, by up to 0.6 eV, and some metals' were off by as large a share or more. A small shift whose initial- and final-state parts nearly cancel can be off by a larger one. A member with unlike atoms of an element gives the sort that its note names. Unless the quantity names an element, that atom can be of another element from one member to the next, as the one that binds comes first. Outside metals each face has its own zero, its vacuum level, so a change of binding energy between faces includes that of their potentials, and spectra wouldn't show it as it stands. Members can differ in their site and coverage, and their own records have the known errors."], "members": [{"member": "AsH3", "note": "2p3/2 of surface Ni bonded to 6 Al and 4 Ni, and to As of the species; its sort is unchecked against measurements", "r²SCAN": 0.11, "RPBE": 0.08, "PBEsol": 0.07}, {"member": "H2Se", "note": "2p3/2 of surface Ni bonded to 6 Al and 4 Ni, and to Se of the species; its sort is unchecked against measurements", "r²SCAN": -0.13, "RPBE": -0.14, "PBEsol": -0.15}], "agreement": {"margin": 0.1, "all methods": {"on_each_member's_sign": {"agree": 1, "disagree": 0, "too_close_to_tell": 1}, "on_each_pair's_order": {"agree": 1, "disagree": 0}}, "RPBE against r²SCAN": {"on_each_member's_sign": {"agree": 1, "disagree": 0, "too_close_to_tell": 1}, "on_each_pair's_order": {"agree": 1, "disagree": 0}, "mean_difference": -0.02, "mean_absolute_difference_as_percent_of_the_mean_size": 16.7, "mean_absolute_difference_in_changes_between_members_as_percent_of_their_mean_size": 8.3}, "PBEsol against r²SCAN": {"on_each_member's_sign": {"agree": 1, "disagree": 0, "too_close_to_tell": 1}, "on_each_pair's_order": {"agree": 1, "disagree": 0}, "mean_difference": -0.03, "mean_absolute_difference_as_percent_of_the_mean_size": 25.0, "mean_absolute_difference_in_changes_between_members_as_percent_of_their_mean_size": 8.3}}}]}